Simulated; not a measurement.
{"formula": "Rh5Zn", "space_group": "Cmmm", "property": "optical response and colour of a metal", "method": {"name": "r²SCAN", "program": "dft", "known_error": "In our tests on 21 metals, its reflectance near 633 nm missed the measured one by 4 percentage points in the median, but by 19 to 28 in copper, TiN and AuAl₂, and in an earlier test by 38 in VN."}, "notes": ["The spectrum is that of independent particles, without local fields or spin–orbit coupling. The free electrons' damping isn't calculated, but taken as 0.1 eV. The transitions between bands are smeared by 0.1 eV, and their lifetimes, which would smooth peaks and dips, are left out.", "A reflectance is a flat surface's at normal incidence, and the colour is that of its mirror reflection in daylight. They and ε are means over polarisations. The film is free-standing and has that mean ε, and the sunlight is AM1.5G. The sphere is far smaller than the wavelength, and a value for a range is a mean over photon energy.", "These are the figures of the magnetic order that is given, and can change much with that order. The plasma energy and colour can be far off if the moments are false.", "The lowest plasmon is taken as the first energy at which ε₁ rises through zero with an ε₂ under 2, or under 5 if that zero is sharp. The strongest peak of energy loss can lie far higher. Over 8 eV ε₁ often grazes zero, so the plasmon can be many eV wide, and another zero could have counted. Its energy hasn't been tested against measurement."], "caution": "The crystal's structure or ground state is in some doubt; see the notes after the results.", "structure": {"cell": {"a": 3.796, "b": 11.463, "c": 3.779}, "sites": [["Rh", "2a", 0, 0, 0], ["Rh", "4i", 0, 0.334, 0], ["Rh", "4j", 0, 0.1694, 0.5], ["Zn", "2c", 0.5, 0, 0.5]], "relaxed_in": "r²SCAN", "starting_structure": "a calculated one from the Alexandria database"}, "values": {"unscreened_plasma_energy_of_free_electrons_eV": 4.86, "least_unscreened_plasma_energy_over_polarisations_eV": 3.91, "polarisation_of_plasmon_and_onset": "along c", "lowest_plasmon_eV": 22.2, "interband_onset_eV": null, "reflectance_percent": {"450 nm": 73, "550 nm": 75, "633 nm": 76, "650 nm": 77}, "permittivity_at_633_nm": {"ε1": -25, "ε2": 31}, "interband_ε2": {"0.5 eV": 213, "0.75 eV": 127, "1 eV": 90, "1.25 eV": 66, "1.5 eV": 50, "2 eV": 30, "3 eV": 14, "5 eV": 5.4}, "plasmonic_quality_−ε1/ε2_at_633_nm": 0.8, "colour_CIELAB": {"L*": 90, "a*": 0, "b*": 2, "C*": 2}, "sunlight_absorbed_by_an_opaque_piece_percent": 22, "daylight_through_a_10_nm_film_percent": 12, "width_of_hyperbolic_range_eV": 0.0, "absorption_of_a_small_sphere_in_water_um2_per_um3": {"400 to 700 nm": 8.6, "700 to 1350 nm": 1.9}, "mean_interband_ε2_from_800_to_2500_nm": 100}, "ground_state": {"method": "r²SCAN", "program": "dft", "energy_above_hull_meV_per_atom": 59, "magnetic_order": "ferromagnetic", "kind_of_order_is_decided_in_this_method": false}, "notes_on_the_results": {"notes": ["The free electrons' plasma energy is 4.86 eV (5.1 along a, 3.9 along b and 5.4 along c). The plasmon is given for light polarised along c, where the crystal conducts best. That polarisation's ε₁ first rises through zero at 8.54 eV, but with an ε₂ of 2.1 that is too damped to count as a plasmon. With such a loss a zero counts only if its width is under a fifth of its energy, and this one's width is 3.85 eV. The lowest zero that is sharp, or has little loss, is the plasmon at 22.20 eV.", "For light polarised along c, the ε₂ of the transitions between bands is already over 1 at 0.3 eV, the lowest energy that is looked at, so no onset is given. A clear window, in which it stays under 1 just above the plasmon, is looked for only where the plasmon lies under 5 eV.", "At 633 nm, depending on the polarisation, it reflects 80% along a, 72% along b and 78% along c, a contrast of 8 points.", "The absorption of a small sphere of it in water has no strong, clear peak between 0.5 and 5 eV, but rises to 94 μm² per μm³ by 5 eV. The sphere's plasmon needs ε₁ near −3.5 and a small ε₂.", "The remaining notes are on the crystal's structure and ground state.", "The magnetic order is undecided, since the lowest states are too close to rank with confidence. DFT often gives a metal weak moments that the real one lacks, so this one's may not be real."]}, "run_times": {"this_property": ["r²SCAN single point with independent-particle optics (6 atoms, 972 k-points, 103 bands, k·p interpolation between the k-points, spin-polarised): 6.5 min on 4 vCPUs (Intel Xeon)."]}}